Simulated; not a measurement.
{"property": "core-level binding energies and their shifts (XPS)", "surface": "hydroxylated rutile SnO₂(110), with 4.7 terminal OH and 4.7 bridging OH per nm²", "species": "What this step leaves on the surface.", "step": "Surface group's replacement, on hydroxylated rutile SnO₂(110), with 4.7 terminal OH and 4.7 bridging OH per nm²: AcOH replaces a surface OH with OAc, releasing H₂O", "equation": "OH* + AcOH → OAc* + H₂O", "notation": "A star marks what is bound to the surface.", "molecules": ["AcOH, acetic acid", "H₂O, water"], "structure_from": "r²SCAN+rVV10 in our DFT code relaxed it, after a search with a learned potential. In that functional the step's energy is -0.25 eV, where a negative one is downhill. That doesn't show that the step occurs, and the product may have lower forms.", "series": ["Core levels after a step on several surfaces: AcOH replaces a surface OH with OAc, releasing H₂O, changing the surface", "Core levels after a step on hydroxylated rutile SnO₂(110), with 4.7 terminal OH and 4.7 bridging OH per nm²: HY replaces a surface OH with Y, releasing H₂O, changing the molecule HY"], "slab": "The slab was cut from the bulk crystal, with 4 trilayers, of which the lowest 2 are held. Water was split on it, at places that were sought with the learned potential PET-MAD and ranked in r²SCAN+rVV10. Its back has the same ending, which is held too. Here its cell has 109 O, 48 Sn, 26 H and 2 C in all, on 1.29 nm², which makes 0.78 of the added species per nm². Binding on this face changes with the number of layers. On the bare slab, split water is bound about 0.1 eV (6%) more weakly than with five or six.", "definition": "A binding energy is the energy that takes one electron out of that atom's core shell, with the other electrons relaxed and the nuclei held, as in the main line of an X-ray photoelectron spectrum (XPS). It counts from the clean face's vacuum level, with the substrate's own lines held where they are on the clean face, as spectra are aligned in practice. A measured spectrum counts from the sample's Fermi level, and so lies several eV lower, so it's the distances between the lines here, the substrate's included, that compare with one. A shift is this line less the other, so that a positive one is a higher binding energy. Its initial-state part is the change in the depth of the shell's Kohn–Sham level without a hole, and its final-state part is the rest, which is negative where the hole is better screened. Satellites, multiplets and vibrations are left out.", "method": "Plane-wave PAW DFT in VASP 6.6.1, in r²SCAN, HSE06 and PBEsol, all on that one structure, with a cutoff of 450 eV, real-space projectors, Gaussian smearing of 0.05 eV, the Γ point, and the Coulomb kernel cut off across the vacuum. The PAW files are O, Sn_d, H and C. Each energy is the difference of two self-consistent total energies, with and without the hole (ΔSCF). The hole is spherical and has no spin, and the rest of the core is frozen. The runs have no spin. The electron leaves the slab. Our own classical correction turns the thin slab, with a hole in every cell, into a thick solid with one hole. It treats the hole as a charge in a layered dielectric (after Komsa and Pasquarello, Phys. Rev. Lett. 110, 095505, 2013), whose permittivity is the slab's own answer to a field in r²SCAN. With a hole the bands' fillings are held, with few or no empty bands, so VASP's warnings of too few bands and of their order are expected. The energy is minimised until a step gains under 3 meV, or for at most 16 steps (twice, if those still gain over 30), in PBEsol from the ground state's orbitals, and then in each other functional from the last one's. That aims at the state which grows out of the ground state, though where the hole pulls an empty level down, electrons can drift into it. Charges are Bader's, from critic2, and count the hole's own. They're only a rough guide to a shift, since a hole makes its atom's basin swell, and the border between two atoms of one element moves easily. So a species' gain of Bader electrons overstates what the hole draws from the slab, most of all where its atom is bonded to the surface. A bond here is a distance within about 0.4 Å of the sum of two covalent radii.", "scale": "The calculation gives only differences, so each functional is made to match one measured line of each element, which no shift depends on: O 1s at 539.9 eV in H2O gas (as given by Ozaki et al., 2016); C 1s at 290.84 eV in CH4 gas (as given by Wang and Chong, 2025); Sn 3d5/2 at 484.9 eV from the Fermi level in white tin (as given by the X-Ray Data Booklet), with HSE06 made to match r²SCAN on SnMe4 gas instead. ", "known_errors": "Our lab check was on OH, water and small molecules on oxides, half of them on TiO₂. r²SCAN missed 14 measured shifts between two lines of one element in one sample by 0.30 eV on average, or 11% of their mean size (HSE06 by 0.31 eV and PBEsol by 0.29 eV), and by 1.1 at most, and had the right sign in 14 of the 14 of 0.2 eV or more. It missed 4 distances between lines of unlike elements by 0.34 eV on average, or 0.16% (HSE06 by 0.26 eV and PBEsol by 0.53 eV), and by 0.5 at most. That met our own marks. It had no case like this one, with such a species on this sort of substrate, so these values' errors may be larger. The scale of Sn is set in a metallic crystal, and carries over to other materials less well. On such scales r²SCAN's binding energies of gases were off from measurements by -0.1 to +0.1 eV for Sn, -1.2 to -0.3 eV for Ti, -1.1 to -0.3 eV for Cr, +0.3 to +0.4 eV for Fe and +0.2 to +0.9 eV for Co (at most 0.3%), and no other element was tested. A distance between such a line and another element's has that error too, and shifts between like compounds should be surer. On the molecules by which we chose the PAW files, r²SCAN's shifts differed on average from those of all-electron PySCF, whose whole core relaxes, by 0.03 eV for O (2%; 8 molecules; 0.05 eV in the final-state part alone), 0.05 eV for C (1%; 10 molecules; 0.03 eV in the final-state part alone) and 0.03 eV for Sn (1%; 5 molecules; 0.17 eV in the final-state part alone). In tests on a few insulators and semiconductors, a line moved by 0.03 eV on average and 0.16 at most with the holes twice as far apart, at the same coverage (21 holes, in PBEsol); by 0.03 eV on average and 0.10 at most with a thicker slab (9 holes, in PBEsol); by 0.01 eV on average and 0.08 at most with a finer k-mesh (15 holes, in PBEsol); by 0.03 eV on average and 0.13 at most with a cutoff of 600 eV and exact projectors (9 holes, in r²SCAN). Between our thin slabs of one compound, the distance of the substrate's own lines from each other varies by up to about 0.4 eV (0.7 in SrTiO₃). No shift of a surface species from a free molecule was checked against measurements, and such a one also has the error of the face's vacuum level. The lines are for this coverage, and include the field of the species in the other cells. In three PBEsol tests outside metals, a quarter of the coverage moved a line by 0.14 to 0.37 eV, or 14 to 27% of the species' change to the vacuum level. A line also depends on its structure: bonds 0.02 Å shorter moved one molecule's Hf 4f by 0.22 eV.", "substrate": {"about": "Its own lines are of a hole on one atom near the clean slab's middle, which is only 7 Å under its outermost atoms, moved by their initial-state shifts to the mean of that element's atoms there.", "binding_energy_eV": {"Sn 3d5/2": {"r²SCAN": 492.1, "HSE06": 492.29, "PBEsol": 491.76}, "O 1s": {"r²SCAN": 536.0, "HSE06": 536.03, "PBEsol": 535.94}}, "electronic_permittivity_in_the_slab's_middle_in_r²SCAN": 3.9, "change_of_the_vacuum_level_from_the_clean_face's_in_r²SCAN_eV": -0.14}, "lines": [{"line": "O 1s", "atom": "O1", "which_is": "O in C2H3O2, bonded to C, and to Sn of the surface", "atoms_like_it_with_itself": 1, "bond_lengths_ang": {"C": [1.3], "surface Sn": [2.06]}, "height_over_the_clean_face's_outermost_heavy_atom_ang": 0.1, "binding_energy_eV": {"r²SCAN": 537.18, "HSE06": 537.17, "PBEsol": 537.11}, "shifts": [{"from": "the substrate's own line", "eV": {"r²SCAN": 1.18, "HSE06": 1.14, "PBEsol": 1.17}, "initial-state_part_in_r²SCAN_eV": 0.15, "final-state_part_in_r²SCAN_eV": 1.03}, {"from": "free AcOH's O bonded to C", "eV": {"r²SCAN": -1.0, "HSE06": -1.02, "PBEsol": -1.15}, "initial-state_part_in_r²SCAN_eV": 0.92, "final-state_part_in_r²SCAN_eV": -1.92}], "in_r²SCAN": {"bader_charge_without_and_with_the_hole_e": [-1.27, -0.74], "species'_gain_of_bader_electrons_with_the_hole": 0.22, "correction_for_the_hole's_images_already_included_eV": 3.15}}, {"line": "C 1s", "atom": "C2", "which_is": "C in C2H3O2, bonded to 2 O and C", "atoms_like_it_with_itself": 1, "bond_lengths_ang": {"O": [1.24, 1.3], "C": [1.5]}, "height_over_the_clean_face's_outermost_heavy_atom_ang": 1.1, "binding_energy_eV": {"r²SCAN": 293.97, "HSE06": 294.22, "PBEsol": 293.72}, "shifts": [{"from": "free AcOH's C bonded to 2 O and C", "eV": {"r²SCAN": -1.29, "HSE06": -1.26, "PBEsol": -1.45}, "initial-state_part_in_r²SCAN_eV": 0.39, "final-state_part_in_r²SCAN_eV": -1.68}], "in_r²SCAN": {"bader_charge_without_and_with_the_hole_e": [1.65, 0.49], "species'_gain_of_bader_electrons_with_the_hole": 0.21, "correction_for_the_hole's_images_already_included_eV": 3.26}}, {"line": "O 1s", "atom": "O3", "which_is": "O in C2H3O2, bonded to C", "atoms_like_it_with_itself": 1, "bond_lengths_ang": {"C": [1.24]}, "hydrogen_bonds": ["accepted from O, 1.43 Å from the H"], "height_over_the_clean_face's_outermost_heavy_atom_ang": 1.2, "binding_energy_eV": {"r²SCAN": 537.06, "HSE06": 537.04, "PBEsol": 537.02}, "shifts": [{"from": "the substrate's own line", "eV": {"r²SCAN": 1.06, "HSE06": 1.01, "PBEsol": 1.08}, "initial-state_part_in_r²SCAN_eV": -0.28, "final-state_part_in_r²SCAN_eV": 1.34}, {"from": "free AcOH's O bonded to C", "eV": {"r²SCAN": -1.13, "HSE06": -1.16, "PBEsol": -1.24}, "initial-state_part_in_r²SCAN_eV": 0.49, "final-state_part_in_r²SCAN_eV": -1.62}], "in_r²SCAN": {"bader_charge_without_and_with_the_hole_e": [-1.22, -0.69], "species'_gain_of_bader_electrons_with_the_hole": 0.19, "correction_for_the_hole's_images_already_included_eV": 3.26}}, {"line": "C 1s", "atom": "C4", "which_is": "C in C2H3O2, bonded to 3 H and C", "atoms_like_it_with_itself": 1, "bond_lengths_ang": {"H": [1.09, 1.09, 1.09], "C": [1.5]}, "height_over_the_clean_face's_outermost_heavy_atom_ang": 2.3, "binding_energy_eV": {"r²SCAN": 290.26, "HSE06": 290.31, "PBEsol": 290.15}, "shifts": [{"from": "free AcOH's C bonded to 3 H and C", "eV": {"r²SCAN": -1.32, "HSE06": -1.3, "PBEsol": -1.41}, "initial-state_part_in_r²SCAN_eV": -0.15, "final-state_part_in_r²SCAN_eV": -1.17}], "in_r²SCAN": {"bader_charge_without_and_with_the_hole_e": [0.01, -1.11], "species'_gain_of_bader_electrons_with_the_hole": 0.14, "correction_for_the_hole's_images_already_included_eV": 3.46}}, {"line": "Sn 3d5/2", "atom": "Sn5", "which_is": "surface Sn bonded to 5 O, and to O of the species", "atoms_like_it_with_itself": 1, "bond_lengths_ang": {"O": [2.05, 2.05, 2.06, 2.08, 2.08], "species O": [2.06]}, "height_over_the_clean_face's_outermost_heavy_atom_ang": -1.9, "binding_energy_eV": {"r²SCAN": 492.35, "HSE06": 492.52, "PBEsol": 492.0}, "shifts": [{"from": "the substrate's own line", "eV": {"r²SCAN": 0.24, "HSE06": 0.24, "PBEsol": 0.23}, "initial-state_part_in_r²SCAN_eV": 0.11, "final-state_part_in_r²SCAN_eV": 0.13}], "in_r²SCAN": {"bader_charge_without_and_with_the_hole_e": [2.58, 2.9], "correction_for_the_hole's_images_already_included_eV": 2.91}}], "agreement_of_the_functionals": {"shifts_whose_sign_they_agree_on": 7, "shifts_whose_sign_they_disagree_on": 0, "their_mean_span": "0.10 eV, or 10% of the shifts' mean size"}, "clean_face's_top_atoms'_binding_energies_in_r²SCAN_eV": ["O bonded to H and Sn, 0.0 Å deep: 536.67", "Sn bonded to 6 O, 2.0 Å deep: 492.19", "O bonded to H and 2 Sn, 0.7 Å deep: 537.29", "O bonded to 3 Sn, 1.8 Å deep: 536.32", "O bonded to 3 Sn, 2.2 Å deep: 536.01", "O bonded to 3 Sn, 3.3 Å deep: 536.24"], "structure": {"about": "In Å, with z along the outward normal. The atoms with lines are numbered, and the rest of the species and the slab's nearest atoms follow.", "cell_ang": [[11.709, 0.0, 0.0], [4.018, 10.997, 0.0], [0.0, 0.0, 28.0]], "atoms": ["O1 0.00 0.00 0.00", "C2 -0.77 0.29 1.00", "O3 -1.53 1.26 1.06", "C4 -0.67 -0.66 2.16", "Sn5 -0.12 0.04 -2.06", "H 0.31 -1.12 2.21", "H -1.41 -1.45 1.97", "H -0.93 -0.16 3.09", "H -1.74 2.17 -0.03", "O -2.16 0.23 -2.15", "O 0.41 2.02 -2.20", "O -0.07 -0.03 -4.12", "O -0.69 -1.95 -1.96", "O 1.95 -0.11 -1.95", "O -2.05 2.80 -0.81", "H 1.91 1.66 0.39", "O -3.10 -1.39 -0.09", "H -3.72 -2.05 0.24", "H -4.06 0.10 -0.34", "Sn 2.49 1.90 -2.06", "Sn -2.76 -1.77 -2.04", "O 2.31 2.39 -0.11", "O 1.72 -2.60 -3.42", "O 1.89 -2.83 -0.78", "O -4.59 0.84 -0.77"]}, "run_times": ["the ground state of a slab in VASP, in PBEsol and then r²SCAN and then HSE06, with its answer to a field (185 atoms): 4,992 s on 16 vCPUs (AMD EPYC).", "a core hole of a slab in VASP, in PBEsol and then r²SCAN and then HSE06, 5 runs (185 atoms): 2,792 to 5,946 s each on 16 vCPUs (AMD EPYC, Intel Xeon)."]}